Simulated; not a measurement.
{"formula": "CsPuGeS3", "space_group": "P2_1/m", "property": "effective masses", "method": {"name": "r²SCAN+rVV10 without spin–orbit coupling or phonons, as the bare bands' conductivity masses, averaged over each edge's carriers at 300 K", "program": "The DFT code and BoltzTraP2 26.3.1"}, "notes": ["A carrier's mass is the harmonic mean over directions.", "The distance to the next band is the least at one k-point, among the states within 0.1 eV of the edge.", "A density-of-states mass is that of one band with both spins which would hold as many carriers.", "The moments are held in their order, which a real crystal may have lost at 300 K. Another order, even of nearly the same energy, can halve or double a heavy mass.", "Values are capped at 50 mₑ. A heavier mass is only rough, and the interpolation's noise can make it far too light.", "In reality an actinide's 5f bands are much changed by spin–orbit coupling and by correlation, which are left out, so the figures for any edge that is made of them are only a rough guide.", "Coordinates of k are in the reciprocal axes of the conventional cell.", "The remaining notes are on the crystal's structure and ground state.", "A partly filled 5f shell has several states in r²SCAN, and a calculation can end in one that is up to 0.1 eV per atom above the lowest, with another gap and another ranking of the magnetic orders.", "r²SCAN puts the filled 5f levels of plutonium too high and the empty ones too low, so the real gap may be much wider than r²SCAN's.", "The ground state's two gaps alone don't show whether spin–orbit coupling has inverted the bands.", "With spin–orbit coupling a gap in r²SCAN+rVV10 is usually too narrow, unless the bands are inverted, so it needn't be nearer the real one than the gap without.", "r²SCAN+rVV10 can choose the wrong magnetic order, or give one to a crystal that really has none."], "caution": "Some of these results are doubtful; see the notes after them.", "values": {"electron_mass_mₑ": 0.56, "electron_masses_by_direction_mₑ": {"along b": 0.19, "at 10° from a": 8.9, "at 10° from the normal to the ab plane": 19}, "electron_density_of_states_mass_mₑ": 1.4, "effective_density_of_conduction_states_at_300_K_per_cm3": 4.2e+19, "conduction_bottom_at": "Γ", "distance_to_the_next_conduction_band_of_its_spin_eV": 0.26, "distance_to_the_conduction_bottom_of_the_other_spin_eV": 0.05, "hole_mass_mₑ": 14, "hole_masses_by_direction_mₑ": {"along b": 5.2, "along [101]": 49, "at 14° from [10−1]": "over 50"}, "hole_density_of_states_mass_mₑ": 8.9, "effective_density_of_valence_states_at_300_K_per_cm3": 6.7e+20, "valence_top_at": "zone-boundary point k = (0, 0, 0.5)", "distance_to_the_next_valence_band_of_its_spin_eV": 0.0, "distance_to_the_valence_top_of_the_other_spin_eV": 0.84}, "structure": {"cell": {"a": 8.769, "b": 3.948, "c": 11.202, "beta": 109.9}, "sites": [["Cs", "2e", 0.2447, 0.25, 0.2853], ["Pu", "2e", 0.6437, 0.25, 0.1558], ["Ge", "2e", 0.1287, 0.25, 0.5617], ["S", "2e", 0.1119, 0.25, 0.7621], ["S", "2e", 0.5896, 0.25, 0.898], ["S", "2e", 0.6844, 0.25, 0.4173]], "relaxed_in": "r²SCAN+rVV10", "starting_structure": "a calculated one from the Alexandria database"}, "ground_state": {"method": "r²SCAN+rVV10", "program": "dft", "energy_above_hull_meV_per_atom": 82, "magnetic_order": "ferromagnetic", "kind_of_order_is_decided_in_this_method": false}, "notes_on_the_results": {"notes": ["Spin–orbit coupling, which is left out, takes much of r²SCAN+rVV10's gap, so the real masses may be far from these, and even several times lighter.", "Holes, whose edge lies at the zone-boundary point k = (0, 0, 0.5): 5.24 mₑ along b, 49.2 along [101] and 390 at 14° from [10−1], with a harmonic mean of 14.0. Their density-of-states mass, that of one band with both spins which would hold as many carriers as all their valleys do, is 8.89 mₑ. At the edge's own wavevector, the next band of its spin lies 0.10 eV lower. Among the states within 0.1 eV of the edge, that vertical distance falls to zero. The other spin's edge lies about 0.84 eV lower.", "HSE06 puts the valence top at zone-boundary point k = (0.5, 0, −0.5), so the holes' masses may differ from these.", "The gap of these bands, 0.54 eV, is well under HSE06's, 1.39, so a light band's mass is probably too light.", "The remaining notes are on the crystal's structure and ground state.", "The ground state's moments on plutonium are the spins alone, without the orbital moments that spin–orbit coupling brings. The real moments on plutonium, and their order, may be quite different, or they may vanish.", "The magnetic order is undecided, since the lowest states are too close to rank with confidence.", "The gap depends on the order: in r²SCAN+rVV10 and on the same k-points, another state, with opposed spins and no net moment, has a gap that is 0.05 eV wider."], "on_the_method": {"known_error": "We have no test on magnets or on bands as narrow as its holes', whose masses depend strongly on the functional, and whose real carriers often hop as small polarons."}}, "run_times": {"this_property": ["r²SCAN+rVV10 single point with band energies, 7 runs (12 atoms, 120 k-points, spin-polarised): from 55 s (bands at 254 k-points) to 4.2 min (bands at 320 k-points) on 16 vCPUs, summing to 17 min.", "BoltzTraP2, band interpolation and Boltzmann transport (12 atoms, 11 bands, 684 irreducible k-points): 26 s on 4 vCPUs (AMD EPYC).", "Together these used 4.4 vCPU-hours."]}}